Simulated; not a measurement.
{"film": "amorphous Ga₂O₃", "defect": "one added H", "method": "Plane-wave PAW DFT in VASP 6.6.1, with the potentials In_d, Ga_d_GW, Zn, O and H, at 450 eV, in a periodic amorphous cell of about 72 metal atoms, made self-consistent at the one k-point (¼, ¼, ¼). Each run begins with a rough one in PBEsol, which in a charged cell gives a BRMIX warning, as it starts from neutral atoms. Every run is a single point at a structure that r²SCAN relaxed in our DFT code, in a cell that a learned potential had quenched. A defect's structure is a minimum from a search about one site. It needn't be the lowest there, nor its charge the stable one. The cell has one defect for about 100 O, and a uniform background cancels any charge. Its O are matched to the perfect film's by the least movement, which also names any vacant site, and a distance from the defect is from the nearest of that site and its H. r²SCAN and LAK are meta-GGAs, and HSE06 is a screened hybrid. A quadrupole coupling, as NMR sees it, is C_Q = eQV_zz/h, where V_zz is the largest principal value in size of the electric field gradient at the nucleus, with the atoms at rest and no spin. η is that tensor's asymmetry, from 0 to 1, and near 1 the sign of C_Q means little. Q is 2.85783 for ²H, −25.58 for ¹⁷O, 772 for ¹¹⁵In, 107 for ⁷¹Ga and 122 for ⁶⁷Zn, in mb (Pyykkö, Mol. Phys. 116, 1328, 2018), the last good to 8%. The cores are frozen, so their polarisation is left out. The atoms described are any H, any hydroxyl's O, the nearest metal to any H on metal and, where electrons are trapped, the nearby metal or pair of metals whose spheres gain most s electrons in r²SCAN. Beside an H, those must also match the metals that hold the electrons in our DFT code. If that leaves no O or no metal, the most changed one is added, which is that within 4 Å whose 1s level the defect moves most, up or down. In, Ga and Zn count as bonded to O within 2.65, 2.35 and 2.5 Å, and to H within 2.45, 2.2 and 2.25, and H to O within 1.3.", "film's_making": "The film is modelled by 8 cubic, periodic and stoichiometric cells of 180 atoms, with no surface and no hydrogen of their own. A learned potential cooled each from a melt, at 10 K/ps from 1,900 to 700 K, at no pressure. r²SCAN relaxed the cells to zero pressure, though a cube keeps a shear stress of about 1 GPa, and aged them: it put a vacancy (neutral, and +2) or a proton at each O, or a hydride beside each metal atom, relaxed, undid that and relaxed again, and kept any form that was over 0.04 eV lower with no O–O or metal–metal bond. A wider search can still find lower ones. A sputtered or ALD film isn't made so, and its structure may differ.", "known_errors": "Against PySCF's r²SCAN with all electrons in 11 small molecules, the gradients at In, Ga and Zn were on average 10 to 12% too small with the usual potentials, and 2 to 4% with semicore ones, which free the next s and p shells. With either they were about 4% too small at O, and 3% too large at H. In four cells of amorphous InGaZnO₄, semicore potentials raised In's by 10%, Ga's by 9% and Zn's by 4%. No value here is corrected for that. In five defects' cells with the usual potentials, a cutoff of 600 eV or four k-points moved an element's in r²SCAN by under 1% on average. No larger cell was tried, and no second code has repeated a film.", "lab_check": "Against seven measured couplings of Zn, Ga and O in crystalline oxides and hydroxides, r²SCAN's median miss was 20%, which misses our bar of 15%, LAK's 20% and HSE06's 18%. r²SCAN's were 20 to 26% too small at three Ga, 43% at the one Zn, and up to 17% too large at three O. With semicore potentials, which we tried afterwards, its median miss was 18%. We found none at In or H, or in a film.", "series": "Quadrupole couplings: added H atoms in amorphous Ga₂O₃", "cell": {"name": "cell 7, site 166", "atoms_with_no_defect": "Ga72 O108", "side_Å": 12.8, "film's_density_g/cm³": 5.26}, "charge": "−1", "hydrogen_is": "H on metal", "atoms_within_4_Å_of_the_defect_or_described_below,_by_their_numbers_in_this_cell,_xyz_in_Å": "H 180: 0.00 0.00 0.00; Ga 16: 0.28 -0.85 -1.38; Ga 42: 1.75 0.95 0.36; O 151: -1.63 1.56 0.43; O 88: 1.86 0.25 -1.42; O 143: 0.61 -2.33 -0.05; Ga 53: 1.03 -1.78 1.69; O 97: -0.64 -1.27 2.27; O 136: 0.72 2.59 -0.24; O 166: 0.95 1.48 2.05; O 155: -0.72 0.81 -2.49; O 102: 2.47 -0.69 1.15; Ga 31: -0.73 2.40 -1.38; Ga 10: -2.86 0.23 0.26; Ga 64: -0.79 2.05 1.96; O 174: -1.38 -1.69 -2.02; O 138: -2.75 -1.64 0.35; O 98: 0.92 -1.84 -2.95; Ga 60: -2.45 -0.23 -2.74; O 134: -3.25 0.89 -1.48; Ga 27: -2.15 -2.60 1.87; O 165: -1.46 1.13 3.40; O 122: 3.29 2.20 0.34", "about_this_form": ["This form came from a search for H on metal, which usually isn't the lowest at this charge: in r²SCAN a hydroxyl beside a metal–metal bond is often lower."], "nuclei": [{"nucleus": "²H of atom 180", "is": "an H on metal", "neighbours_(and_how_many_O_each_metal_has)": "Ga at 1.64 Å (5 O), Ga at 2.02 Å (5 O); nearest O at 2.30 and 2.35 Å", "C_Q_MHz": {"r²SCAN": 0.049, "LAK": 0.051, "HSE06": 0.05}, "η": {"r²SCAN": 0.36, "LAK": 0.34, "HSE06": 0.39}}, {"nucleus": "¹⁷O of atom 88", "is": "the most changed O within 4 Å", "neighbours_(and_how_many_O_each_metal_has)": "Ga at 1.83 Å (5 O), Ga at 1.92 Å (5 O), Ga at 1.93 Å (5 O)", "from_the_defect_Å": 2.35, "in_the_perfect_film": "Ga at 1.87 Å (5 O), Ga at 1.90 Å (5 O), Ga at 1.91 Å (5 O)", "moved_from_there_Å": 0.21, "in_the_perfect_film_in_r²SCAN": {"C_Q_MHz": 7.03, "η": 0.18}, "C_Q_MHz": {"r²SCAN": 5.36, "LAK": 5.08, "HSE06": 5.5}, "η": {"r²SCAN": 0.14, "LAK": 0.14, "HSE06": 0.17}}, {"nucleus": "⁷¹Ga of atom 16", "is": "the nearest metal to an H on metal", "neighbours": "O at 1.93, 1.96, 1.96, 2.01 and 2.23 Å; H at 1.64 Å; nearest metal Ga at 2.90 Å", "from_the_defect_Å": 1.64, "in_the_perfect_film": "O at 1.87, 1.87, 1.91, 2.00 and 2.06 Å; nearest metal Ga at 3.02 Å", "moved_from_there_Å": 0.3, "in_the_perfect_film_in_r²SCAN": {"C_Q_MHz": -19.9, "η": 0.22}, "C_Q_MHz": {"r²SCAN": 23.4, "LAK": 23.7, "HSE06": 24.0}, "η": {"r²SCAN": 0.83, "LAK": 0.83, "HSE06": 0.85}}], "other_atoms_within_4_Å": {"columns": "the atom (and its neighbours), its distance from the defect in Å, C_Q in MHz in the perfect film in r²SCAN, the same here in r²SCAN, LAK and HSE06, and η here in r²SCAN", "rows": ["Ga 42 (5 O and 1 H, was 5 O) 2.02 16.3 15.8 15.9 16.1 0.51", "O 151 (Ga3) 2.30 5.11 5.67 5.45 5.80 0.43", "O 143 (Ga3) 2.41 6.61 5.56 5.27 5.72 0.26", "Ga 53 (4 O) 2.66 27.7 20.9 20.9 21.4 0.49", "O 97 (Ga3) 2.68 5.34 5.39 5.14 5.52 0.26", "O 136 (Ga3) 2.70 5.11 5.22 4.98 5.34 0.74", "O 166 (Ga3) 2.70 5.46 5.59 5.21 5.81 0.13", "O 155 (Ga4) 2.72 1.57 2.87 2.74 2.97 0.31", "O 102 (Ga3) 2.81 6.39 6.32 6.00 6.46 0.40", "Ga 31 (5 O) 2.87 11.7 16.6 17.0 17.2 0.72", "Ga 10 (4 O) 2.89 -14.7 -17.0 -17.1 -17.7 0.70", "Ga 64 (4 O) 2.94 6.9 -11.3 -11.3 -11.8 0.32", "O 174 (Ga4) 2.97 2.15 1.66 1.58 1.75 0.87", "O 138 (Ga3) 3.22 6.30 6.34 6.02 6.50 0.54", "O 98 (Ga3) 3.60 5.36 5.18 4.89 5.31 0.55", "Ga 60 (5 O) 3.68 -6.2 5.3 5.3 5.5 0.78", "O 134 (Ga3) 3.68 5.93 5.96 5.73 6.04 0.36", "Ga 27 (5 O) 3.86 -17.0 -16.8 -17.1 -17.5 0.59", "O 165 (Ga3) 3.87 -4.12 4.21 3.87 4.45 0.82", "O 122 (Ga3) 3.97 5.57 5.63 5.36 5.73 0.36"]}, "run_times": ["r²SCAN ground state, with core levels and field gradients, in VASP, 2 runs (180 to 181 atoms): 542 to 1,113 s each on 16 vCPUs (AMD EPYC, Intel Xeon).", "LAK ground state, with core levels and field gradients, in VASP (181 atoms): 997 s on 16 vCPUs (AMD EPYC).", "HSE06 ground state, with core levels and field gradients, in VASP (181 atoms): 4,212 s on 16 vCPUs (AMD EPYC)."]}